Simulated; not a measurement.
{"series": "Core levels after adsorption of BCl3 on β-Si₃N₄(0001)", "what_changes": "how the surface is ended", "about": "These values are gathered from the members' own records, and the series may have further members that aren't given here. A pair of members is compared in the methods that have both. The methods disagree on it if two put it in opposite orders, each by more than any stated margin, and it's otherwise too close to tell if one is within that margin. Signs are counted likewise. A percentage is null where the mean size is within the margin. Agreement between methods doesn't show that they're right.", "quantities": [{"quantity": "B 1s binding energy from the clean face's vacuum level, in eV", "methods_and_checks": ["Plane-wave PAW DFT in VASP 6.6.1, as the difference of total energies with and without a core hole, corrected on a surface for the hole's periodic images. Each functional takes the same structure, which r²SCAN+rVV10 in our DFT code relaxed, mostly from a learned potential's proposal. Each element's binding energies are tied to one measured line, so the functionals' agreement on their size shows little, and it's their changes between members that test them. The runs have a frozen core, and on our test molecules r²SCAN's 2p shifts of Al, Si, P and S were on average 6 to 7% larger than all-electron PySCF's, by up to 0.6 eV, and some metals' were off by as large a share or more. A small shift whose initial- and final-state parts nearly cancel can be off by a larger one. A member with unlike atoms of an element gives the sort that its note names. Unless the quantity names an element, that atom can be of another element from one member to the next, as the one that binds comes first. Outside metals each face has its own zero, its vacuum level, so a change of binding energy between faces includes that of their potentials, and spectra wouldn't show it as it stands. Members can differ in their site and coverage, and their own records have the known errors."], "members": [{"member": "bare β-Si₃N₄(0001)", "note": "1s of B in BCl3, bonded to 3 Cl, and to N of the surface; its own record has a doubt; its sort is unchecked against measurements. Its energy was slow to settle, probably as electrons drifted into a level that the hole pulls down, so every functional's value may include some or all of that transfer.", "HSE06": 199.61, "PBEsol": 199.63}, {"member": "β-Si₃N₄(0001) with 6.0 NH₂ and 6.0 NH per nm²", "note": "1s of B in BCl3, bonded to 3 Cl, and to N of the surface; its sort is unchecked against measurements", "r²SCAN": 196.57, "HSE06": 196.46, "PBEsol": 196.6}, {"member": "β-Si₃N₄(0001) with 6.0 OH and 6.0 NH per nm²", "note": "1s of B in BCl3, bonded to 3 Cl, and to O of the surface; its own record has a doubt; its sort is unchecked against measurements", "r²SCAN": 198.1, "HSE06": 198.02, "PBEsol": 198.12}]}, {"quantity": "shift from free BCl3's B bonded to 3 Cl, in eV", "methods_and_checks": ["Plane-wave PAW DFT in VASP 6.6.1, as the difference of total energies with and without a core hole, corrected on a surface for the hole's periodic images. Each functional takes the same structure, which r²SCAN+rVV10 in our DFT code relaxed, mostly from a learned potential's proposal. Each element's binding energies are tied to one measured line, so the functionals' agreement on their size shows little, and it's their changes between members that test them. The runs have a frozen core, and on our test molecules r²SCAN's 2p shifts of Al, Si, P and S were on average 6 to 7% larger than all-electron PySCF's, by up to 0.6 eV, and some metals' were off by as large a share or more. A small shift whose initial- and final-state parts nearly cancel can be off by a larger one. A member with unlike atoms of an element gives the sort that its note names. Unless the quantity names an element, that atom can be of another element from one member to the next, as the one that binds comes first. Outside metals each face has its own zero, its vacuum level, so a change of binding energy between faces includes that of their potentials, and spectra wouldn't show it as it stands. Members can differ in their site and coverage, and their own records have the known errors."], "members": [{"member": "bare β-Si₃N₄(0001)", "note": "1s of B in BCl3, bonded to 3 Cl, and to N of the surface; counted from free BCl3's B bonded to 3 Cl; its own record has a doubt; its sort is unchecked against measurements. Its energy was slow to settle, probably as electrons drifted into a level that the hole pulls down, so every functional's value may include some or all of that transfer.", "HSE06": -0.37, "PBEsol": -0.35}, {"member": "β-Si₃N₄(0001) with 6.0 NH₂ and 6.0 NH per nm²", "note": "1s of B in BCl3, bonded to 3 Cl, and to N of the surface; counted from free BCl3's B bonded to 3 Cl; its sort is unchecked against measurements", "r²SCAN": -3.41, "HSE06": -3.52, "PBEsol": -3.38}, {"member": "β-Si₃N₄(0001) with 6.0 OH and 6.0 NH per nm²", "note": "1s of B in BCl3, bonded to 3 Cl, and to O of the surface; counted from free BCl3's B bonded to 3 Cl; its own record has a doubt; its sort is unchecked against measurements", "r²SCAN": -1.88, "HSE06": -1.96, "PBEsol": -1.86}]}, {"quantity": "Cl 2p3/2 binding energy from the clean face's vacuum level, in eV", "methods_and_checks": ["Plane-wave PAW DFT in VASP 6.6.1, as the difference of total energies with and without a core hole, corrected on a surface for the hole's periodic images. Each functional takes the same structure, which r²SCAN+rVV10 in our DFT code relaxed, mostly from a learned potential's proposal. Each element's binding energies are tied to one measured line, so the functionals' agreement on their size shows little, and it's their changes between members that test them. The runs have a frozen core, and on our test molecules r²SCAN's 2p shifts of Al, Si, P and S were on average 6 to 7% larger than all-electron PySCF's, by up to 0.6 eV, and some metals' were off by as large a share or more. A small shift whose initial- and final-state parts nearly cancel can be off by a larger one. A member with unlike atoms of an element gives the sort that its note names. Unless the quantity names an element, that atom can be of another element from one member to the next, as the one that binds comes first. Outside metals each face has its own zero, its vacuum level, so a change of binding energy between faces includes that of their potentials, and spectra wouldn't show it as it stands. Members can differ in their site and coverage, and their own records have the known errors."], "members": [{"member": "bare β-Si₃N₄(0001)", "note": "2p3/2 of Cl in BCl3, bonded to B, and to Si of the surface; its sort is unchecked against measurements", "r²SCAN": 206.71, "HSE06": 206.72, "PBEsol": 206.66}, {"member": "β-Si₃N₄(0001) with 6.0 NH₂ and 6.0 NH per nm²", "note": "2p3/2 of Cl in BCl3, bonded to B; its sort is unchecked against measurements", "r²SCAN": 203.12, "HSE06": 203.09, "PBEsol": 203.14}, {"member": "β-Si₃N₄(0001) with 6.0 OH and 6.0 NH per nm²", "note": "2p3/2 of Cl in BCl3, bonded to B; the mean of 2 at 204.15 and 1 at 204.28 in r²SCAN; its own record has a doubt; its sort is unchecked against measurements", "r²SCAN": 204.19, "HSE06": 204.17, "PBEsol": 204.23}], "agreement": {"margin": 0.1, "all methods": {"on_each_member's_sign": {"agree": 3, "disagree": 0}, "on_each_pair's_order": {"agree": 3, "disagree": 0}}, "HSE06 against r²SCAN": {"on_each_member's_sign": {"agree": 3, "disagree": 0}, "on_each_pair's_order": {"agree": 3, "disagree": 0}, "mean_difference": -0.0133, "mean_absolute_difference_as_percent_of_the_mean_size": 0.0, "mean_absolute_difference_in_changes_between_members_as_percent_of_their_mean_size": 1.1}, "PBEsol against r²SCAN": {"on_each_member's_sign": {"agree": 3, "disagree": 0}, "on_each_pair's_order": {"agree": 3, "disagree": 0}, "mean_difference": 0.00333, "mean_absolute_difference_as_percent_of_the_mean_size": 0.0, "mean_absolute_difference_in_changes_between_members_as_percent_of_their_mean_size": 2.5}}}, {"quantity": "shift from free BCl3's Cl bonded to B, in eV", "methods_and_checks": ["Plane-wave PAW DFT in VASP 6.6.1, as the difference of total energies with and without a core hole, corrected on a surface for the hole's periodic images. Each functional takes the same structure, which r²SCAN+rVV10 in our DFT code relaxed, mostly from a learned potential's proposal. Each element's binding energies are tied to one measured line, so the functionals' agreement on their size shows little, and it's their changes between members that test them. The runs have a frozen core, and on our test molecules r²SCAN's 2p shifts of Al, Si, P and S were on average 6 to 7% larger than all-electron PySCF's, by up to 0.6 eV, and some metals' were off by as large a share or more. A small shift whose initial- and final-state parts nearly cancel can be off by a larger one. A member with unlike atoms of an element gives the sort that its note names. Unless the quantity names an element, that atom can be of another element from one member to the next, as the one that binds comes first. Outside metals each face has its own zero, its vacuum level, so a change of binding energy between faces includes that of their potentials, and spectra wouldn't show it as it stands. Members can differ in their site and coverage, and their own records have the known errors."], "members": [{"member": "bare β-Si₃N₄(0001)", "note": "2p3/2 of Cl in BCl3, bonded to B, and to Si of the surface; counted from free BCl3's Cl bonded to B; its sort is unchecked against measurements", "r²SCAN": -0.16, "HSE06": -0.17, "PBEsol": -0.21}, {"member": "β-Si₃N₄(0001) with 6.0 NH₂ and 6.0 NH per nm²", "note": "2p3/2 of Cl in BCl3, bonded to B; counted from free BCl3's Cl bonded to B; its sort is unchecked against measurements", "r²SCAN": -3.76, "HSE06": -3.8, "PBEsol": -3.73}, {"member": "β-Si₃N₄(0001) with 6.0 OH and 6.0 NH per nm²", "note": "2p3/2 of Cl in BCl3, bonded to B; the mean of 2 at -2.73 and 1 at -2.60 in r²SCAN; counted from free BCl3's Cl bonded to B; its own record has a doubt; its sort is unchecked against measurements", "r²SCAN": -2.68, "HSE06": -2.72, "PBEsol": -2.64}], "agreement": {"margin": 0.1, "all methods": {"on_each_member's_sign": {"agree": 3, "disagree": 0}, "on_each_pair's_order": {"agree": 3, "disagree": 0}}, "HSE06 against r²SCAN": {"on_each_member's_sign": {"agree": 3, "disagree": 0}, "on_each_pair's_order": {"agree": 3, "disagree": 0}, "mean_difference": -0.03, "mean_absolute_difference_as_percent_of_the_mean_size": 1.4, "mean_absolute_difference_in_changes_between_members_as_percent_of_their_mean_size": 0.8}, "PBEsol against r²SCAN": {"on_each_member's_sign": {"agree": 3, "disagree": 0}, "on_each_pair's_order": {"agree": 3, "disagree": 0}, "mean_difference": 0.00667, "mean_absolute_difference_as_percent_of_the_mean_size": 1.8, "mean_absolute_difference_in_changes_between_members_as_percent_of_their_mean_size": 2.5}}}, {"quantity": "shift from the substrate's own line, of a surface atom that the species has changed, in eV", "methods_and_checks": ["Plane-wave PAW DFT in VASP 6.6.1, as the difference of total energies with and without a core hole, corrected on a surface for the hole's periodic images. Each functional takes the same structure, which r²SCAN+rVV10 in our DFT code relaxed, mostly from a learned potential's proposal. Each element's binding energies are tied to one measured line, so the functionals' agreement on their size shows little, and it's their changes between members that test them. The runs have a frozen core, and on our test molecules r²SCAN's 2p shifts of Al, Si, P and S were on average 6 to 7% larger than all-electron PySCF's, by up to 0.6 eV, and some metals' were off by as large a share or more. A small shift whose initial- and final-state parts nearly cancel can be off by a larger one. A member with unlike atoms of an element gives the sort that its note names. Unless the quantity names an element, that atom can be of another element from one member to the next, as the one that binds comes first. Outside metals each face has its own zero, its vacuum level, so a change of binding energy between faces includes that of their potentials, and spectra wouldn't show it as it stands. Members can differ in their site and coverage, and their own records have the known errors."], "members": [{"member": "bare β-Si₃N₄(0001)", "note": "2p3/2 of surface Si bonded to 3 N, and to Cl of the species; its sort is unchecked against measurements", "r²SCAN": 0.73, "HSE06": 0.85, "PBEsol": 0.69}, {"member": "β-Si₃N₄(0001) with 6.0 NH₂ and 6.0 NH per nm²", "note": "1s of surface N bonded to 2 H and Si, and to B of the species; its sort is unchecked against measurements", "r²SCAN": 3.07, "HSE06": 3.12, "PBEsol": 2.88}, {"member": "β-Si₃N₄(0001) with 6.0 OH and 6.0 NH per nm²", "note": "1s of surface N bonded to 2 H and 2 Si; its own record has a doubt; its sort is unchecked against measurements", "r²SCAN": 2.86, "HSE06": 2.87, "PBEsol": 2.65}], "agreement": {"margin": 0.1, "all methods": {"on_each_member's_sign": {"agree": 3, "disagree": 0}, "on_each_pair's_order": {"agree": 3, "disagree": 0}}, "HSE06 against r²SCAN": {"on_each_member's_sign": {"agree": 3, "disagree": 0}, "on_each_pair's_order": {"agree": 3, "disagree": 0}, "mean_difference": 0.06, "mean_absolute_difference_as_percent_of_the_mean_size": 2.7, "mean_absolute_difference_in_changes_between_members_as_percent_of_their_mean_size": 4.7}, "PBEsol against r²SCAN": {"on_each_member's_sign": {"agree": 3, "disagree": 0}, "on_each_pair's_order": {"agree": 3, "disagree": 0}, "mean_difference": -0.147, "mean_absolute_difference_as_percent_of_the_mean_size": 6.6, "mean_absolute_difference_in_changes_between_members_as_percent_of_their_mean_size": 7.3}}}]}